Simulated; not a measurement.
{"formula": "Sc4PtZn2Ga", "space_group": "R-3m", "property": "surface energy and work function", "of": {"face": "(1 0 -1 1)", "termination": "half a plane of Ga, with Sc at 0.51 Å beneath it as cut"}, "method": {"name": "r²SCAN on a slab", "program": "dft", "known_error": "In our r²SCAN tests, work functions were 0.2 eV too low on average and up to 0.7 (37 faces of 16 crystals), and five elements' mean surface energies within 21% of measurement; compounds' are untested."}, "notes": ["The surface stress is rough: in our test on one face of a metal, it went from 0.8 to 1.9 N/m with the mesh and the thickness.", "The cut leaves half of one plane on each side, and a face that ends in a whole plane can have very different values.", "The cut breaks 16.5 Sc–Zn (2.84 to 2.90 Å), 13.7 Sc–Sc (3.27 to 3.37 Å), 11.0 Sc–Ga (2.89 to 2.90 Å), 8.2 Zn–Ga (3.29 Å), 5.5 Pt–Zn (3.34 Å) and 5.5 Sc–Pt (2.86 Å) bonds per nm², for the two new faces together.", "The slab is bare and stoichiometric. A learned potential (PET-OMat) chose its cut and starting positions, from which r²SCAN relaxed it. A reconstruction may have been missed, and no other thickness was tried.", "The values leave out spin–orbit coupling."], "values": {"surface_energy_J_per_m2": 1.54, "work_function_eV": 3.59, "tensile_surface_stress_averaged_over_directions_N_per_m": 1.1, "outer_atoms_move_out_from_slab_middle_A": {"Ga": -0.23}}, "structure": {"cell": {"a": 4.692, "c": 22.9}, "sites": [["Sc", "6c", 0, 0, 0.1229], ["Sc", "6c", 0, 0, 0.3732], ["Pt", "3a", 0, 0, 0], ["Zn", "6c", 0, 0, 0.248], ["Ga", "3b", 0, 0, 0.5]], "relaxed_in": "r²SCAN", "starting_structure": "a calculated one from the Alexandria database", "slab": {"atoms": 48, "thickness_A": 12.0, "surface_cell": {"a": 4.69, "b": 15.51, "gamma": 90.0}}}, "ground_state": {"method": "r²SCAN", "program": "dft", "energy_above_hull_meV_per_atom": 0, "magnetic_order": "none"}, "notes_on_the_results": {"notes": ["Another cut of this face gives 1.57 J/m², as the mean of its two sides."]}, "run_times": {"this_property": ["The learned potential PET-OMat, first guess at the structure, which DFT may not use (8 atoms): 8 s on 4 vCPUs (AMD EPYC).", "The learned potential PET-OMat, screening and relaxations of candidate slabs, 3 runs (at most 112 atoms): from 29 s (1 face) to 3.1 min (15 faces) on 16 vCPUs, summing to 4.1 min.", "r²SCAN relaxation in a fixed cell, 5 runs (cell with vacuum): from 19 s (16 atoms, 64 k-points, 4 steps) to 2.4 min (48 atoms, 24 k-points, 5 steps) on 16 vCPUs, summing to 6.3 min.", "r²SCAN single point, 8 runs: from 18 s (16 atoms, 144 k-points, cell with vacuum) to 2.3 min (24 atoms, 84 k-points, cell with vacuum) on 16 vCPUs, summing to 8.3 min.", "r²SCAN single point, 2 runs (8 atoms): 70 s (1,296 k-points) and 74 s (1,372 k-points) on 4 vCPUs (Intel Xeon).", "Together these used 5.2 vCPU-hours.", "These runs were for 5 cuts of its faces together."]}}